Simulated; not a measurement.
{"formula": "C16H26Co2O4P2", "space_group": "P-1", "property": "electric field gradients and quadrupole couplings", "method": {"name": "r²SCAN+rVV10", "program": "dft", "known_error": "In our tests on 74 crystals, 83 quadrupole couplings of various elements lay typically 10% from the measured ones, and within 25% four times in five, though small ones can be far off."}, "notes": ["The gradients are for atoms at rest. Vzz is the tensor's principal value of largest size. A coupling is the size of eQVzz/h, for the isotope's tabulated quadrupole moment Q (Stone, IAEA, INDC(NDS)-0833, 2021). A site's number counts its element's sites in the structure's order.", "Our tests had no ²H. Where water or a CH₃, NH₃ or NH₄ group turns, a measured coupling is an average, and can be far smaller.", "The remaining notes are on the crystal's structure and ground state.", "In a crystal of molecules, the gap in r²SCAN+rVV10 was typically 35 to 45% narrower than by G₀W₀ in our tests."], "caution": "Some of these results are doubtful; see the notes after them.", "structure": {"cell": {"a": 6.708, "b": 8.486, "c": 8.972, "alpha": 87.51, "beta": 75.56, "gamma": 84.92}, "sites": [["Co", "2i", 0.2123, 0.1389, 0.1812], ["H", "2i", 0.0145, 0.4904, 0.3574], ["H", "2i", 0.1523, 0.8445, 0.1512], ["H", "2i", 0.1777, 0.5569, 0.1854], ["H", "2i", 0.1739, 0.9382, 0.9619], ["H", "2i", 0.189, 0.2536, 0.5552], ["H", "2i", 0.2316, 0.5948, 0.3647], ["H", "2i", 0.2974, 0.7198, 0.8031], ["H", "2i", 0.3774, 0.9003, 0.3084], ["H", "2i", 0.3763, 0.5209, 0.7487], ["H", "2i", 0.3987, 0.375, 0.5326], ["H", "2i", 0.4054, 0.5889, 0.9254], ["H", "2i", 0.4067, 0.9769, 0.7624], ["H", "2i", 0.4454, 0.1708, 0.4883], ["C", "2i", 0.0073, 0.8882, 0.6712], ["C", "2i", 0.1641, 0.2585, 0.0304], ["C", "2i", 0.1747, 0.5091, 0.3007], ["C", "2i", 0.223, 0.9325, 0.0683], ["C", "2i", 0.3419, 0.2765, 0.4848], ["C", "2i", 0.4132, 0.6219, 0.8054], ["C", "2i", 0.4246, 0.9735, 0.0696], ["C", "2i", 0.4527, 0.9816, 0.2202], ["P", "2i", 0.3295, 0.3206, 0.287], ["O", "2i", 0.1264, 0.3339, 0.9289], ["O", "2i", 0.1633, 0.8956, 0.5803]], "relaxed_in": "r²SCAN+rVV10", "starting_structure": "a measured one from the Crystallography Open Database"}, "values": {"sites": {"Co": {"Vzz_1e21_V_per_m2": -9.92, "asymmetry": 0.91, "Vzz_axis": "towards a neighbouring C", "isotope": "59Co", "quadrupole_coupling_size_MHz": 101, "highest_NQR_line_MHz": 19.7}, "H1": {"Vzz_1e21_V_per_m2": 2.85, "asymmetry": 0.01, "isotope": "2H", "quadrupole_coupling_size_MHz": 0.197, "highest_NQR_line_MHz": 0.148}, "H2": {"Vzz_1e21_V_per_m2": 2.95, "asymmetry": 0.07, "isotope": "2H", "quadrupole_coupling_size_MHz": 0.204, "highest_NQR_line_MHz": 0.156}, "H3": {"Vzz_1e21_V_per_m2": 2.81, "asymmetry": 0.02, "isotope": "2H", "quadrupole_coupling_size_MHz": 0.194, "highest_NQR_line_MHz": 0.147}, "H4": {"Vzz_1e21_V_per_m2": 2.92, "asymmetry": 0.05, "isotope": "2H", "quadrupole_coupling_size_MHz": 0.202, "highest_NQR_line_MHz": 0.154}, "H5": {"Vzz_1e21_V_per_m2": 2.83, "asymmetry": 0.01, "isotope": "2H", "quadrupole_coupling_size_MHz": 0.196, "highest_NQR_line_MHz": 0.147}, "H6": {"Vzz_1e21_V_per_m2": 2.79, "asymmetry": 0.0, "isotope": "2H", "quadrupole_coupling_size_MHz": 0.193, "highest_NQR_line_MHz": 0.145}, "H7": {"Vzz_1e21_V_per_m2": 2.84, "asymmetry": 0.01, "isotope": "2H", "quadrupole_coupling_size_MHz": 0.197, "highest_NQR_line_MHz": 0.148}, "H8": {"Vzz_1e21_V_per_m2": 2.94, "asymmetry": 0.09, "isotope": "2H", "quadrupole_coupling_size_MHz": 0.203, "highest_NQR_line_MHz": 0.157}, "H9": {"Vzz_1e21_V_per_m2": 2.83, "asymmetry": 0.0, "isotope": "2H", "quadrupole_coupling_size_MHz": 0.196, "highest_NQR_line_MHz": 0.147}, "H10": {"Vzz_1e21_V_per_m2": 2.85, "asymmetry": 0.01, "isotope": "2H", "quadrupole_coupling_size_MHz": 0.197, "highest_NQR_line_MHz": 0.148}, "H11": {"Vzz_1e21_V_per_m2": 2.87, "asymmetry": 0.01, "isotope": "2H", "quadrupole_coupling_size_MHz": 0.198, "highest_NQR_line_MHz": 0.149}, "H12": {"Vzz_1e21_V_per_m2": 2.93, "asymmetry": 0.05, "isotope": "2H", "quadrupole_coupling_size_MHz": 0.202, "highest_NQR_line_MHz": 0.154}, "H13": {"Vzz_1e21_V_per_m2": 2.83, "asymmetry": 0.01, "isotope": "2H", "quadrupole_coupling_size_MHz": 0.196, "highest_NQR_line_MHz": 0.148}, "C1": {"Vzz_1e21_V_per_m2": -6.57, "asymmetry": 0.11}, "C2": {"Vzz_1e21_V_per_m2": -6.45, "asymmetry": 0.16}, "C3": {"Vzz_1e21_V_per_m2": 0.5, "asymmetry": 0.4}, "C4": {"Vzz_1e21_V_per_m2": 1.73, "asymmetry": 0.33}, "C5": {"Vzz_1e21_V_per_m2": 0.63, "asymmetry": 0.61}, "C6": {"Vzz_1e21_V_per_m2": 0.56, "asymmetry": 0.57}, "C7": {"Vzz_1e21_V_per_m2": 3.05, "asymmetry": 0.34}, "C8": {"Vzz_1e21_V_per_m2": 1.86, "asymmetry": 0.18}, "P": {"Vzz_1e21_V_per_m2": -6.76, "asymmetry": 0.08}, "O1": {"Vzz_1e21_V_per_m2": 1.44, "asymmetry": 0.23, "isotope": "17O", "quadrupole_coupling_size_MHz": 0.894, "highest_NQR_line_MHz": 0.265}, "O2": {"Vzz_1e21_V_per_m2": 1.04, "asymmetry": 0.37, "isotope": "17O", "quadrupole_coupling_size_MHz": 0.643, "highest_NQR_line_MHz": 0.188}}}, "ground_state": {"method": "r²SCAN+rVV10", "program": "dft", "energy_above_hull_meV_per_atom": 198, "magnetic_order": "none"}, "notes_on_the_results": {"notes": ["By Löwdin's projections, Co's d orbitals hold 7.81 electrons, and dxy + dx²−y² − (dxz + dyz)/2 − dz² is −0.17, with z along the axis of Vzz. These counts move charge from anions to cations, so they compare only between sites with like neighbours, and to about 0.03 electron. A positive imbalance makes Vzz more positive, but uneven p orbitals, which aren't counted, often outweigh it.", "Where the asymmetry is near 1, Vzz's sign and axis say little.", "The remaining notes are on the crystal's structure and ground state.", "Its volume ends 5% smaller than in the measured structure from which it began. The calculation leaves out thermal and zero-point expansion."]}, "run_times": {"this_property": ["r²SCAN+rVV10 single point with electric field gradients (50 atoms, 90 k-points): 31 s on 16 vCPUs (AMD EPYC).", "r²SCAN+rVV10 single point (50 atoms, 90 k-points): 32 s on 16 vCPUs (AMD EPYC).", "Together these used 17 vCPU-minutes."]}}